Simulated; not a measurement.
{"formula": "CoPdSb2", "space_group": "P-3m1", "property": "surface energy and work function", "of": {"face": "(1 0 -1 1)", "terminations": ["Co, with Sb at 1.31 Å beneath it as cut", "Sb, with Pd at 0.15 Å beneath it as cut"]}, "method": {"name": "r²SCAN on a slab", "program": "dft", "known_error": "In our r²SCAN tests on four faces of Fe and Ni, work functions were 0.25 to 1.0 eV too low, and Fe's mean surface energy matched measurement; other magnets' are untested."}, "notes": ["The slab was started in the crystal's magnetic order, and no other was tried at the face.", "The surface stress is rough: in our test on one face of a metal, it went from 0.8 to 1.9 N/m with the mesh and the thickness.", "The moments are sizes, for each element's outermost atoms, however deep those lie. Each is within a sphere whose radius is about 0.4 of its atom's shortest bond, so a change in that bond at the face changes the value by that alone.", "The cut breaks 11.8 Co–Sb (2.58 Å), 7.9 Pd–Sb (2.76 Å) and 3.9 Co–Pd (2.70 Å) bonds per nm², for the two new faces together.", "The slab's two sides differ, so its energy and stress are their means, and any pair of numbers is in the order of the terminations.", "The slab is bare and stoichiometric. A learned potential (PET-OMat) chose its cut and starting positions, from which r²SCAN relaxed it, with its middle held. A reconstruction may have been missed, and no other thickness was tried.", "The values leave out spin–orbit coupling.", "The remaining notes are on the crystal's structure and ground state.", "r²SCAN puts the magnetic metals Cr, Fe and Co too low in energy beside many of their compounds, so one that has been made can seem unstable, most of all where that element is among its competing phases."], "caution": "The crystal's structure or ground state is in some doubt; see the notes after the results.", "structure": {"cell": {"a": 3.979, "c": 5.405}, "sites": [["Co", "1a", 0, 0, 0], ["Pd", "1b", 0, 0, 0.5], ["Sb", "2d", "1/3", "2/3", 0.217]], "relaxed_in": "r²SCAN", "starting_structure": "a calculated one, made by putting other elements into a structure from the Materials Project or the Crystallography Open Database and relaxing it with the learned potential PET-OMat", "slab": {"atoms": 32, "thickness_A": 11.6, "surface_cell": {"a": 6.72, "b": 7.95, "gamma": 107.4}}}, "values": {"mean_surface_energy_J_per_m2": 1.04, "work_function_eV": [3.94, 4.61], "mean_tensile_surface_stress_averaged_over_directions_N_per_m": 0.6, "outer_atoms_move_out_from_slab_middle_A": [{"Co": -0.09}, {"Sb": 0.04}], "moment_within_spheres_of_topmost_atoms_μB": [{"Co": 1.81}, {"Co": 1.01}], "their_moment_within_spheres_in_the_crystal_μB": [{"Co": 0.58}, {"Co": 0.58}]}, "ground_state": {"method": "r²SCAN", "program": "dft", "energy_above_hull_meV_per_atom": 42, "magnetic_order": "antiferromagnetic"}, "notes_on_the_results": {"notes": ["Another cut of this face gives 1.0 J/m².", "The remaining notes are on the crystal's structure and ground state.", "DFT often gives a metal weak moments that the real one lacks, so this one's may not be real.", "In its magnetic order, a distortion strains the crystal by up to 0.3%, which is averaged out in the structure that is given."]}, "run_times": {"this_property": ["The learned potential PET-OMat, first guess at the structure, which DFT may not use (8 atoms): 8 s on 4 vCPUs (Intel Xeon).", "The learned potential PET-OMat, screening and relaxations of candidate slabs, 3 runs (at most 96 atoms): from 24 s (1 face) to 2.0 min (12 faces) on 16 vCPUs, summing to 4.1 min.", "r²SCAN relaxation in a fixed cell, 5 runs (spin-polarised, cell with vacuum): from 53 s (16 atoms, 60 k-points, 6 steps) to 6.8 min (32 atoms, 30 k-points, 5 steps) on 16 vCPUs, summing to 15 min.", "r²SCAN single point, 8 runs (spin-polarised): from 60 s (8 atoms, 1,344 k-points) to 5.0 min (32 atoms, 63 k-points, cell with vacuum) on 16 vCPUs, summing to 18 min.", "Together these used 9.9 vCPU-hours.", "These runs were for 5 cuts of its faces together."]}}